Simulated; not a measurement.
{"formula": "Tl2(OH)Br", "space_group": "P2_1/m", "property": "relaxed structure and formation energy", "method": {"name": "r²SCAN+rVV10", "program": "our DFT code"}, "notes": ["The values with spin–orbit coupling rest on a further run, with no atom moved. All the others leave it out. In our tests on six compounds, our DFT code and VASP differed by 0.01 eV per atom on average in the coupling's effect on the formation energy.", "The hull is built from a list of measured and predicted phases of these elements, in the same method. Most of those were relaxed by a learned potential and then loosely by DFT, which in a few left the potential's cell as it was.", "Without spin–orbit coupling, which lowers free atoms of Tl, Pb, Bi and Po, the cohesive energy is too high.", "The formation energy leaves out zero-point energy, which matters with so much hydrogen.", "A label such as Tl1 counts that element's sites, in the structure's order.", "The formation energy is relative to hcp Tl, O₂ molecules, H₂ molecules and solid Br₂.", "Our list of phases has no other structure of this formula, so none was compared.", "The gap in r²SCAN+rVV10 is typically 20 to 30% too narrow, by our tests.", "With spin–orbit coupling a gap in r²SCAN+rVV10 is usually too narrow, so it needn't be nearer the real one than the gap without."], "values": {"formation_energy_eV_per_atom": -0.895, "energy_above_hull_meV_per_atom": 18, "cohesive_energy_eV_per_atom": 3.17, "band_gap_eV": 2.01, "gap_is_direct": false, "least_direct_gap_eV": 2.27, "density_g_per_cm3": 7.57, "volume_Å3_per_atom": 22.18, "magnetic_order": "none", "formation_energy_with_spin_orbit_eV_per_atom": -0.834, "band_gap_with_spin_orbit_eV": 1.84, "least_direct_gap_with_spin_orbit_eV": 2.13, "dimensions_of_bonding": 3, "is_polar": false, "nearest_neighbours_Å": {"O–H": 0.97, "Tl–O": 2.55, "H–Br": 2.78}, "neighbours": {"Tl1": "2 O at 3.02 Å, 4 Br (2 at 3.15, 1 at 3.24 and 1 at 3.38 Å) and 2 Tl at 3.52 Å", "Tl2": "3 O (2 at 2.55 and 1 at 2.63 Å), 1 Br at 3.43 Å and 2 Tl at 3.52 Å [TlO₃Br, all to one side, with angles of 70, 76, 105 and 123°; 2 more Br at 4.09 Å]", "O": "1 H at 0.97 Å and 3 Tl (2 at 2.55 and 1 at 2.63 Å)", "H": "1 O at 0.97 Å, facing 2 Br at 2.78 Å (O–H···Br 133°)", "Br": "2 H at 2.78 Å (bonded to other atoms) and 5 Tl at 3.15 to 3.43 Å"}, "lowest_mixture_of_other_formulas": [{"formula": "TlOH", "space_group": "P2_1", "share_of_atoms": 0.6, "formation_energy_eV_per_atom": -0.886, "structure_is_from": "Alexandria"}, {"formula": "TlBr", "space_group": "Pm-3m", "share_of_atoms": 0.4, "formation_energy_eV_per_atom": -0.954, "structure_is_from": "the Materials Project"}], "energy_above_that_mixture_meV_per_atom": 18}, "structure": {"cell": {"a": 6.592, "b": 4.057, "c": 8.621, "beta": 105.8}, "sites": [["Tl", "2e", 0.1986, 0.25, 0.3394], ["Tl", "2e", 0.7242, 0.25, 0.9728], ["O", "2e", 0.0742, 0.25, 0.883], ["H", "2e", 0.1327, 0.25, 0.7913], ["Br", "2e", 0.7202, 0.25, 0.3701]], "relaxed_in": "r²SCAN+rVV10", "before_relaxation": {"source": "a calculated one, made by putting other elements into a structure from the Materials Project or the Crystallography Open Database and relaxing it with the learned potential PET-OMat", "space_group": "P2_1/m", "cell": {"a": 6.91, "b": 4.221, "c": 9.043, "beta": 108.63}, "sites": [["Tl", "2e", 0.1926, 0.25, 0.3606], ["Tl", "2e", 0.7369, 0.25, 0.9668], ["O", "2e", 0.0698, 0.25, 0.8848], ["H", "2e", 0.1267, 0.25, 0.7985], ["Br", "2e", 0.7161, 0.25, 0.3614]]}}, "notes_on_the_results": {"notes": ["DFT reaches this structure both by itself and after a learned potential has taken the relaxation's first steps. No distortion of lower symmetry was looked for, except any that an order of spins or orbitals brings, so the crystal may be unstable against one.", "Through its 2 O and 4 Br, Tl1 shares a face with 1 Tl, edges with 6 Tl, and corners with 9 Tl (Tl–O/Br–Tl 77 to 171°). Through its 3 O and 1 Br, Tl2 shares a face with 1 Tl, edges with 2 Tl, and corners with 9 Tl (Tl–O/Br–Tl 77 to 169°).", "The crystal's strongest bonds, judged by their lengths, formed chains before its relaxation, and now form a three-dimensional network. A bond that joins them, Tl–Tl, has shortened from 3.79 to 3.52 Å.", "No moments survive from a start with parallel spins.", "The band gap is indirect, from a point near k = (0.44, 0, −0.23) to a point near k = (0.5, 0.46, −0.49). The least direct gap lies at a point near k = (0.5, 0.46, −0.49). Here k is in the reciprocal axes of the conventional cell."], "on_the_method": {"known_error": "On compounds with a large volume per atom in our tests, it missed measured formation enthalpies by 0.06 eV per atom and volumes by 1.7% on average. Its competing phases and elements may have used any of our builds. Put on one zero, their energies agreed within 0.13 meV per atom in nine of ten, but about one magnetic run in fifty ended in another state."}}, "run_times": {"relaxation_and_ground_state": ["Our DFT code, r²SCAN+rVV10 single point, 3 runs (10 atoms): from 10 s (32 k-points) to 11 s (36 k-points, spin-polarised) on 4 vCPUs (Intel Xeon), summing to 32 s.", "Our DFT code, r²SCAN+rVV10 relaxation, 2 runs (10 atoms): 5 s (180 k-points, 2 steps) and 10 s (48 k-points, 11 steps) on 16 vCPUs.", "Our DFT code, r²SCAN+rVV10 relaxation, 2 runs (10 atoms, 32 k-points): 11 s (4 steps) and 13 s (6 steps) on 4 vCPUs (Intel Xeon).", "Our DFT code, r²SCAN+rVV10 single point with band energies (10 atoms, 48 k-points, bands at 98 k-points): 5 s on 16 vCPUs (Intel Xeon).", "Our DFT code, r²SCAN+rVV10 single point with band energies, 2 runs (10 atoms, 48 k-points): 11 s (bands at 43 k-points) and 33 s (bands at 52 k-points) on 4 vCPUs (Intel Xeon).", "Our DFT code, r²SCAN+rVV10+SOC single point with band energies, 2 runs (10 atoms, 32 k-points): 6 s (with a search for the band edges over many further k-points) and 8 s (bands at 14 k-points) on 16 vCPUs.", "Together these used 16 vCPU-minutes."]}}